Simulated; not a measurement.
{"material": "amorphous SiO₂/largely crystalline HfO₂ with an oxide layer of 50% P and 50% Zr", "family": "dipole layers between amorphous silica and largely crystalline hafnia", "design": {"dopant": "Zr", "codopant": "P", "share": 50}, "added_cations_1e14_per_cm2": {"P": 3.63, "Zr": 3.63}, "method": "Learned potentials made this structure. NEP89 quenched the two films, and PET-MAD relaxed them, and then, with every mass set to 25 u, melted the middle of the stack at 5000 K, held it at 3200 K for 4.5 ps, cooled it to 1400 K in 9 ps and then to 100 K, and relaxed it. r²SCAN at 500 eV (PAW, Γ point, dipole correction) then relaxed it for up to 12 steps, towards 0.12 eV/Å. Atoms tagged 0 stayed where the potentials put them, and those tagged 2 moved as one body. The undoped stacks' and crystalline oxides' values were calculated beforehand in the DFT code, with the same PAW files. A threshold shift is the vacuum step of a blank, which is the same stack with a layer of HfO₂, less this stack's. In trials with P alone, no chain of bonds joined the silica to the hafnia in 3 of 16 cells. The shift of such a cell is that of two separate faces with the oxide between them, and not of a bonded gate stack.", "check_against_measurements": "This method missed its check: for six elements, differences between mean shifts were 0.32 V off, where 0.25 was allowed and predicting no change gives 0.44. That supports a large change's direction, and not its size. The other quantities are unchecked. No measured shift was compared for P. No measured shift was compared for Zr.", "limits": "There is no silicon channel, gate metal or fixed charge, and the layer was put at the interface by hand. The potentials have no explicit long-range electrostatics. PET-MAD's energies favour large dipoles more than r²SCAN's do, so it probably exaggerates differences between layers. The slab's free faces can set its gap. The melt's height is fixed by an assumed volume for each oxide, which the added thickness mostly repeats.", "note": "This is one small glass. Its step scatters from glass to glass by 0.6 to 1.2 V, depending on the layer, so only the mean of many is a prediction. A state's shares are as the DFT code divides it among the atoms, and another division would give other shares.", "zero_of_the_shifts": "The blank only adds HfO₂ to HfO₂, which should shift nothing, yet its vacuum step lies 0.26 ± 0.05 V from that of the stack with no layer, for an unknown cause. So the zero of these shifts is unsure by about that much, and those from the blank were mostly more negative than the measured ones.", "threshold_shift_of_all_cells_V": {"mean": -0.347, "standard_error": 0.082, "cells": 127, "mean_from_the_stack_with_no_layer": -0.082}, "r2SCAN": {"vacuum_step_hafnia_less_silica_eV": -0.756, "slab_gap_eV": 4.084, "highest_filled_state_shares": {"Si": 0.0, "O": 0.95, "Hf": 0.04, "Zr": 0.01, "P": 0.0}, "lowest_empty_state_shares": {"Si": 0.01, "O": 0.3, "Hf": 0.05, "Zr": 0.64, "P": 0.01}, "threshold_shift_V": -1.039, "largest_force_left_eV_per_angstrom": 0.11, "dopants": {"P": {"effective_coordination_number": 3.93, "oxygen_bond_angstrom": 1.536, "share_of_its_oxygens_on_Si": 0.0, "share_of_its_oxygens_on_Hf": 0.67}, "Zr": {"effective_coordination_number": 5.4, "oxygen_bond_angstrom": 2.086, "share_of_its_oxygens_on_Si": 0.2, "share_of_its_oxygens_on_Hf": 0.6}}, "Si_O_Si_bridges": 46, "oxygens_on_one_Si": 4, "O_O_bonds": 0}, "structure_from_the_learned_potentials": {"cell_angstrom": [10.5, 10.5, 30.0], "elements": "Si O O Si O O Si O O O O O O O O O O O Si Si O Si O O O O Si Si O O Si O O Si Si O Si O Si Si O O O O Si Si O O O O O O O Si Si O O O Si Si Si O O Si O O O Si O O O Si O O O O Hf O O O O Hf O O O O Hf O O O O O O Hf O Hf O O Hf O O O O Hf Hf Hf Hf Hf O Hf Hf Hf Hf O Hf Hf Hf O Hf O O O O Hf O Hf O O O O O O O O O O Hf O O Hf O Hf O O O O Zr O O O O O P O O O O P O Zr O O O P Zr O O Zr P O", "tags": "00100110100011011001000010011011101100100111100001101101110010010111010111121121111211222212122221221222112121112122112211122111221212221122211211111111111111111111111111", "positions_angstrom": [[9.808, 4.388, 6.13], [6.827, 3.411, 7.924], [9.833, 6.95, 12.19], [0.954, 9.727, 6.577], [6.502, 7.398, 5.581], [4.864, 6.816, 10.033], [2.939, 4.481, 9.301], [2.878, 5.903, 8.486], [8.423, 7.338, 9.961], [0.759, 0.532, 5.592], [5.803, 4.938, 6.133], [9.678, 7.114, 7.585], [5.304, 5.768, 12.366], [4.958, 1.023, 11.767], [9.866, 4.404, 7.745], [3.002, 8.355, 9.312], [10.42, 1.386, 11.83], [4.779, 7.23, 7.418], [6.358, 0.833, 6.565], [9.183, 1.545, 10.835], [8.28, 4.0, 5.736], [10.03, 7.358, 6.022], [0.396, 3.266, 5.637], [7.738, 0.859, 7.464], [6.246, 4.666, 10.139], [0.888, 8.255, 5.896], [6.811, 3.658, 6.327], [10.492, 8.402, 12.282], [3.095, 9.867, 11.513], [4.859, 0.7, 7.281], [10.35, 4.052, 9.248], [3.052, 7.292, 11.805], [6.229, 3.304, 12.344], [3.263, 0.778, 7.716], [5.824, 3.482, 9.145], [3.296, 4.842, 10.861], [3.914, 7.117, 8.762], [10.159, 9.804, 7.599], [6.284, 1.913, 11.489], [6.037, 6.415, 6.777], [4.265, 3.652, 8.743], [0.721, 3.071, 13.626], [6.119, 2.096, 9.893], [1.479, 3.765, 9.232], [4.119, 6.166, 11.334], [0.844, 1.93, 6.442], [7.196, 6.24, 7.935], [6.655, 10.052, 5.584], [10.175, 5.834, 5.455], [2.487, 1.913, 11.77], [10.087, 5.355, 10.165], [2.39, 1.992, 7.005], [0.907, 8.616, 10.952], [3.492, 0.862, 11.025], [7.415, 8.677, 5.979], [9.402, 9.539, 12.595], [9.427, 2.934, 10.007], [3.325, 0.93, 9.384], [9.21, 0.554, 8.111], [8.287, 7.394, 8.353], [1.184, 1.801, 12.756], [6.299, 2.237, 5.721], [8.869, 8.301, 5.334], [2.512, 8.52, 10.855], [10.222, 1.77, 7.642], [7.94, 5.384, 11.869], [7.809, 1.406, 11.719], [6.459, 4.786, 11.734], [7.6, 8.695, 7.621], [9.101, 0.395, 9.701], [2.43, 9.941, 7.245], [9.038, 6.23, 11.012], [7.986, 9.653, 19.831], [5.276, 8.316, 19.964], [6.535, 0.81, 17.604], [6.28, 9.035, 24.655], [6.186, 9.776, 18.948], [1.271, 1.132, 19.054], [2.782, 9.038, 24.656], [9.839, 5.355, 21.079], [9.511, 2.876, 20.744], [9.003, 7.938, 19.036], [5.714, 3.777, 17.468], [4.527, 6.632, 22.652], [0.541, 9.439, 15.964], [1.869, 5.434, 17.235], [4.525, 2.635, 24.228], [9.778, 6.596, 24.613], [1.029, 9.357, 22.843], [2.779, 3.783, 24.666], [6.151, 5.37, 21.029], [6.276, 1.342, 24.599], [0.276, 6.842, 18.514], [2.779, 10.472, 23.123], [1.021, 1.387, 22.643], [6.281, 10.473, 23.126], [4.525, 1.382, 22.643], [2.437, 7.811, 20.37], [9.78, 10.476, 23.129], [9.78, 9.04, 24.661], [10.116, 0.354, 20.97], [4.53, 9.355, 22.837], [8.029, 1.386, 22.647], [4.53, 7.889, 24.233], [7.375, 2.53, 17.539], [8.001, 4.732, 20.427], [1.026, 2.634, 24.233], [4.553, 7.471, 15.834], [6.274, 3.783, 24.656], [1.035, 6.301, 20.439], [8.316, 1.23, 20.349], [0.155, 0.642, 17.449], [8.032, 7.889, 24.234], [7.33, 3.016, 19.521], [6.277, 5.223, 23.132], [2.778, 5.224, 23.139], [4.433, 6.636, 20.527], [9.942, 1.316, 15.583], [1.03, 7.891, 24.238], [9.777, 1.344, 24.604], [6.155, 0.691, 20.634], [2.743, 0.022, 21.04], [0.996, 3.053, 16.958], [9.779, 5.226, 23.14], [8.032, 6.635, 22.651], [0.901, 2.245, 20.679], [2.886, 2.744, 20.761], [0.046, 5.476, 15.418], [8.03, 4.109, 22.846], [8.033, 9.358, 22.841], [2.792, 5.44, 21.05], [2.779, 6.596, 24.609], [4.505, 5.706, 18.654], [2.775, 1.341, 24.594], [1.028, 4.11, 22.851], [6.282, 6.593, 24.604], [4.122, 1.328, 20.567], [9.059, 1.476, 18.329], [4.524, 4.106, 22.841], [8.027, 2.637, 24.233], [9.776, 3.786, 24.665], [0.651, 6.979, 16.54], [8.086, 6.159, 19.144], [1.025, 6.637, 22.655], [7.352, 8.617, 17.655], [1.397, 0.516, 13.767], [9.884, 10.143, 14.47], [1.168, 4.087, 19.246], [10.252, 9.492, 18.438], [8.375, 3.415, 16.048], [4.636, 8.958, 17.283], [9.06, 7.411, 16.594], [3.479, 9.981, 17.618], [0.88, 8.428, 13.659], [4.216, 8.65, 14.339], [3.038, 0.166, 16.322], [2.502, 7.667, 15.917], [1.766, 4.07, 17.845], [2.309, 9.288, 18.247], [2.402, 9.379, 14.664], [3.312, 3.626, 17.802], [4.181, 0.407, 18.657], [8.152, 9.357, 15.326], [4.524, 4.687, 17.523], [10.198, 3.552, 15.329], [4.374, 5.439, 16.196], [10.275, 8.048, 20.635], [1.169, 9.435, 20.061], [7.785, 8.184, 16.231], [6.628, 7.376, 15.653]]}, "structure_after_r2SCAN": {"cell_angstrom": [10.5, 10.5, 30.0], "elements": "Si O O Si O O Si O O O O O O O O O O O Si Si O Si O O O O Si Si O O Si O O Si Si O Si O Si Si O O O O Si Si O O O O O O O Si Si O O O Si Si Si O O Si O O O Si O O O Si O O O O Hf O O O O Hf O O O O Hf O O O O O O Hf O Hf O O Hf O O O O Hf Hf Hf Hf Hf O Hf Hf Hf Hf O Hf Hf Hf O Hf O O O O Hf O Hf O O O O O O O O O O Hf O O Hf O Hf O O O O Zr O O O O O P O O O O P O Zr O O O P Zr O O Zr P O", "tags": "00100110100011011001000010011011101100100111100001101101110010010111010111121121111211222212122221221222112121112122112211122111221212221122211211111111111111111111111111", "positions_angstrom": [[9.808, 4.388, 6.13], [6.827, 3.411, 7.924], [9.853, 7.015, 12.211], [0.954, 9.727, 6.577], [6.502, 7.398, 5.581], [4.876, 6.797, 10.016], [2.945, 4.488, 9.311], [2.878, 5.903, 8.486], [8.429, 7.358, 9.961], [0.759, 0.532, 5.592], [5.803, 4.938, 6.133], [9.678, 7.114, 7.585], [5.333, 5.771, 12.362], [5.035, 0.981, 11.757], [9.866, 4.404, 7.745], [3.041, 8.375, 9.313], [10.514, 1.463, 11.795], [4.779, 7.23, 7.418], [6.358, 0.833, 6.565], [9.243, 1.579, 10.83], [8.28, 4.0, 5.736], [10.03, 7.358, 6.022], [0.396, 3.266, 5.637], [7.738, 0.859, 7.464], [6.261, 4.665, 10.145], [0.888, 8.255, 5.896], [6.811, 3.658, 6.327], [10.573, 8.447, 12.3], [3.121, 9.887, 11.517], [4.859, 0.7, 7.281], [10.36, 4.091, 9.253], [3.1, 7.316, 11.805], [6.259, 3.307, 12.342], [3.263, 0.778, 7.716], [5.829, 3.488, 9.15], [3.306, 4.857, 10.865], [3.914, 7.117, 8.762], [10.159, 9.804, 7.599], [6.337, 1.915, 11.491], [6.037, 6.415, 6.777], [4.265, 3.652, 8.743], [0.943, 3.254, 13.439], [6.13, 2.106, 9.9], [1.482, 3.78, 9.233], [4.146, 6.172, 11.338], [0.844, 1.93, 6.442], [7.196, 6.24, 7.935], [6.655, 10.052, 5.584], [10.175, 5.834, 5.455], [2.613, 1.994, 11.631], [10.112, 5.398, 10.172], [2.39, 1.992, 7.005], [0.943, 8.603, 10.924], [3.578, 0.856, 10.99], [7.415, 8.677, 5.979], [9.535, 9.625, 12.601], [9.438, 2.969, 9.998], [3.37, 0.898, 9.364], [9.21, 0.554, 8.111], [8.287, 7.394, 8.353], [1.331, 1.926, 12.639], [6.299, 2.237, 5.721], [8.869, 8.301, 5.334], [2.545, 8.531, 10.853], [10.222, 1.77, 7.642], [7.971, 5.403, 11.859], [7.873, 1.448, 11.712], [6.491, 4.794, 11.738], [7.6, 8.695, 7.621], [9.136, 0.421, 9.705], [2.43, 9.941, 7.245], [9.068, 6.278, 11.029], [8.334, 9.963, 19.697], [5.65, 8.572, 19.813], [6.921, 1.044, 17.445], [6.686, 9.383, 24.495], [6.529, 10.055, 18.81], [1.608, 1.452, 18.932], [3.187, 9.385, 24.497], [10.252, 5.674, 20.923], [9.866, 3.207, 20.578], [9.356, 8.23, 18.987], [6.07, 4.0, 17.267], [4.932, 6.98, 22.493], [0.845, 9.653, 15.852], [2.234, 5.738, 17.132], [4.93, 2.982, 24.069], [10.184, 6.944, 24.454], [1.434, 9.704, 22.684], [3.184, 4.131, 24.507], [6.557, 5.66, 20.866], [6.682, 1.689, 24.44], [0.601, 7.139, 18.381], [3.184, 10.82, 22.964], [1.426, 1.734, 22.484], [6.686, 10.82, 22.967], [4.93, 1.729, 22.484], [2.775, 8.169, 20.168], [10.185, 10.824, 22.97], [10.186, 9.387, 24.502], [10.487, 0.688, 20.834], [4.935, 9.702, 22.678], [8.434, 1.733, 22.488], [4.936, 8.236, 24.074], [7.742, 2.767, 17.392], [8.433, 4.982, 20.28], [1.432, 2.982, 24.074], [4.844, 7.704, 15.733], [6.679, 4.131, 24.497], [1.429, 6.645, 20.284], [8.677, 1.522, 20.208], [0.521, 0.883, 17.342], [8.437, 8.236, 24.074], [7.683, 3.289, 19.36], [6.682, 5.571, 22.973], [3.183, 5.571, 22.98], [4.898, 6.861, 20.364], [10.264, 1.541, 15.488], [1.435, 8.238, 24.079], [10.182, 1.692, 24.445], [6.52, 0.979, 20.489], [3.148, 0.36, 20.877], [1.38, 3.345, 16.799], [10.184, 5.574, 22.98], [8.437, 6.982, 22.492], [1.27, 2.592, 20.534], [3.261, 3.07, 20.63], [0.417, 5.684, 15.305], [8.435, 4.456, 22.687], [8.438, 9.705, 22.682], [3.203, 5.787, 20.873], [3.184, 6.943, 24.45], [4.937, 5.98, 18.441], [3.18, 1.689, 24.435], [1.433, 4.458, 22.692], [6.687, 6.94, 24.445], [4.508, 1.676, 20.397], [9.43, 1.759, 18.198], [4.93, 4.453, 22.682], [8.432, 2.985, 24.074], [10.182, 4.133, 24.506], [0.943, 7.223, 16.411], [8.486, 6.412, 19.008], [1.43, 6.985, 22.496], [7.679, 8.799, 17.59], [1.596, 0.666, 13.651], [10.126, 10.343, 14.417], [1.533, 4.357, 19.098], [10.579, 9.763, 18.329], [8.717, 3.677, 15.901], [4.945, 9.217, 17.157], [9.366, 7.631, 16.386], [3.828, 10.299, 17.434], [1.06, 8.527, 13.607], [4.485, 8.814, 14.194], [3.414, 0.401, 16.085], [2.801, 7.932, 15.825], [2.136, 4.356, 17.7], [2.598, 9.705, 18.059], [2.667, 9.55, 14.512], [3.678, 3.904, 17.666], [4.536, 0.732, 18.463], [8.395, 9.649, 15.306], [4.899, 4.93, 17.336], [10.529, 3.774, 15.198], [4.702, 5.656, 16.0], [10.645, 8.368, 20.532], [1.545, 9.77, 19.948], [8.08, 8.414, 16.148], [6.908, 7.633, 15.564]]}, "run_times": ["melt and quench of 2 cells with the learned potential PET-MAD, 64 runs (170 atoms): 2,089 to 5,265 s each on 4 vCPUs (AMD EPYC, Intel Xeon).", "r²SCAN relaxation, 128 runs (170 atoms): 126 to 1,198 s each on 16 vCPUs (AMD EPYC, Intel Xeon).", "HSE06 single point, 4 runs (170 atoms): 763 to 935 s each on 16 vCPUs (Intel Xeon)."]}